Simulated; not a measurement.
{"formula": "NaPbNpBr6", "space_group": "P-31c", "property": "effective masses", "method": {"name": "r²SCAN+rVV10 without spin–orbit coupling or phonons, as the bare bands' conductivity masses, averaged over each edge's carriers at 300 K", "program": "The DFT code and BoltzTraP2 26.3.1"}, "notes": ["A carrier's mass is the harmonic mean over directions.", "The distance to the next band is the least at one k-point, among the states within 0.1 eV of the edge.", "A density-of-states mass is that of one band with both spins which would hold as many carriers.", "The moments are held in their order, which a real crystal may have lost at 300 K. Another order, even of nearly the same energy, can halve or double a heavy mass.", "Values are capped at 50 mₑ. A heavier mass is only rough, and the interpolation's noise can make it far too light.", "In reality an actinide's 5f bands are much changed by spin–orbit coupling and by correlation, which are left out, so the figures for any edge that is made of them are only a rough guide.", "The remaining notes are on the crystal's structure and ground state.", "A partly filled 5f shell has several states in r²SCAN, and a calculation can end in one that is up to 0.1 eV per atom above the lowest, with another gap and another ranking of the magnetic orders.", "The ground state's moments on neptunium are the spins alone, without the orbital moments that spin–orbit coupling brings. The real moments on neptunium, and their order, may be quite different, or they may vanish.", "r²SCAN puts the filled 5f levels of neptunium too high and the empty ones too low, so the real gap may be much wider than r²SCAN's, as it was by 1.5 to 2 eV in our tests of three dioxides.", "With spin–orbit coupling a gap in r²SCAN+rVV10 is usually too narrow, so it needn't be nearer the real one than the gap without.", "r²SCAN+rVV10 can choose the wrong magnetic order, or give one to a crystal that really has none."], "caution": "Some of these results are doubtful; see the notes after them.", "structure": {"cell": {"a": 7.425, "c": 12.89}, "sites": [["Na", "2b", 0, 0, 0], ["Pb", "2c", "1/3", "2/3", 0.25], ["Np", "2d", "2/3", "1/3", 0.25], ["Br", "12i", 0.0138, 0.3482, 0.6209]], "relaxed_in": "r²SCAN+rVV10", "starting_structure": "a calculated one from the Alexandria database"}, "values": {"electron_mass_mₑ": "over 50", "electron_masses_by_direction_mₑ": {"in the ab plane": "over 50", "along c": "over 50"}, "electron_density_of_states_mass_mₑ": 13, "effective_density_of_conduction_states_at_300_K_per_cm3": 1.2e+21, "conduction_bottom_at": "Γ", "distance_to_the_next_conduction_band_of_its_spin_eV": 0.0, "distance_to_the_conduction_bottom_of_the_other_spin_eV": 0.67, "hole_mass_mₑ": 41, "hole_masses_by_direction_mₑ": {"in the ab plane": "over 50", "along c": 21}, "hole_density_of_states_mass_mₑ": 9.7, "effective_density_of_valence_states_at_300_K_per_cm3": 7.6e+20, "valence_top_at": "Γ", "distance_to_the_next_valence_band_of_its_spin_eV": 0.0, "distance_to_the_valence_top_of_the_other_spin_eV": 1.73}, "ground_state": {"method": "r²SCAN+rVV10", "program": "dft", "energy_above_hull_meV_per_atom": 55, "magnetic_order": "ferromagnetic", "kind_of_order_is_decided_in_this_method": false}, "notes_on_the_results": {"notes": ["Electrons, whose edge lies at Γ: 120 mₑ in the ab plane and 420 along c, with a harmonic mean of 150. Their density-of-states mass, that of one band with both spins which would hold as many carriers as all their valleys do, is 13.1 mₑ. At the edge's own wavevector, the next band of its spin lies 0.02 eV higher. Among the states within 0.1 eV of the edge, that vertical distance falls to zero. The other spin's edge lies about 0.67 eV higher.", "Holes, whose edge lies at Γ: 79 mₑ in the ab plane and 21.0 along c, with a harmonic mean of 41.1. Their density-of-states mass, that of one band with both spins which would hold as many carriers as all their valleys do, is 9.75 mₑ. At the edge's own wavevector, the next band of its spin lies 0.08 eV lower. Among the states within 0.1 eV of the edge, that vertical distance falls to zero. The other spin's edge lies about 1.73 eV lower.", "The gap of these bands, 1.85 eV, is well under HSE06's, 3.60, so their edges may be other states than the real ones, or have other shapes.", "A check of the slopes at some points suggests that the interpolation makes the holes about 9% too light.", "The remaining notes are on the crystal's structure and ground state.", "The magnetic order is undecided, since the lowest states are too close to rank with confidence."], "on_the_method": {"known_error": "We have no test on magnets or on bands as narrow as its electrons' and holes', whose masses depend strongly on the functional, and whose real carriers often hop as small polarons."}}, "run_times": {"this_property": ["r²SCAN+rVV10 single point with band energies, 4 runs (18 atoms, 96 k-points, spin-polarised): from 76 s (bands at 24 k-points) to 6.0 min (bands at 320 k-points) on 16 vCPUs (Intel Xeon), summing to 14 min.", "BoltzTraP2, band interpolation and Boltzmann transport (18 atoms, 14 bands, 36 irreducible k-points): 5 s on 4 vCPUs (Intel Xeon).", "Together these used 3.7 vCPU-hours."]}}